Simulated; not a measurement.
{"formula": "Cu4Au5In", "space_group": "P4/mmm", "property": "orbital make-up of the electronic states", "method": {"name": "r²SCAN, with Löwdin's projections of the states", "program": "our DFT code", "known_error": "In our tests on 61 crystals, our DFT code and VASP agreed within 0.05 eV on a centre and 1 point on a share nine times in ten, but another choice of orbitals often changes a share by 10 to 60% of itself, and typically moves a centre by 0.1 eV, or by 0.3 for an early metal's d and 0.7 for a metal's p."}, "notes": ["Our DFT code projects the states on free atoms' orbitals, made orthogonal by Löwdin's method, and our own script averages over energy, so counts and shares are approximate.", "A shell's centre is the mean energy of the middle 80% of its filled states, over all its element's atoms, and its marks are the means around their 10% and 90% points. Its count includes its share of the bonds, so a formally empty shell has one too.", "Energies are from the Fermi level, and states are counted down to −12 eV, or −17 for In 5s and In 5p. A shell may have gaps between its marks, so its centre is a mean and needn't be a level. Weight in a distant band can pull a mark far out, and the centre too.", "Densities of states are of both spins, and are converged to about 5%, except beside narrow peaks and in dips. Those at the Fermi level are averaged over about 0.1 eV, so beside a steep edge they take in its tail.", "These states are calculated without spin–orbit coupling, which would split Au 5d and In 5p."], "caution": "Some of these results are doubtful; see the notes after them.", "values": {"filled_shells": {"Cu 3d": {"electrons_per_atom": 9.8, "centre_eV": -2.52, "lower_mark_eV": -4.6, "upper_mark_eV": -1.8}, "Au 5d": {"electrons_per_atom": 9.7, "centre_eV": -4.88, "lower_mark_eV": -6.4, "upper_mark_eV": -2.5}, "In 5s": {"electrons_per_atom": 1.2, "centre_eV": -6.26, "lower_mark_eV": -9.8, "upper_mark_eV": -0.9}, "In 5p": {"electrons_per_atom": 2.4, "centre_eV": -4.4, "lower_mark_eV": -8.4, "upper_mark_eV": -0.8}}, "states_at_the_fermi_level_per_eV_per_atom": 0.28, "mean_states_per_eV_per_atom_in_ranges_from_the_fermi_level": {"−1.5 to 0 eV": 0.33, "−0.3 to 0 eV": 0.28, "0 to 0.3 eV": 0.28, "0 to 1.5 eV": 0.27}, "shares_at_the_fermi_level_percent": {"Cu 3d": 16, "Au 5d": 14, "In 5p": 10, "In 5s": 6, "the rest": 54}, "states_at_the_fermi_level_per_eV_per_atom_of_its_element": {"Cu 3d": 0.11, "Au 5d": 0.078, "In 5s": 0.16, "In 5p": 0.28}}, "structure": {"cell": {"a": 3.189, "c": 15.275}, "sites": [["Cu", "2g", 0, 0, 0.0939], ["Cu", "2g", 0, 0, 0.2806], ["Au", "1c", 0.5, 0.5, 0], ["Au", "2h", 0.5, 0.5, 0.1871], ["Au", "2h", 0.5, 0.5, 0.3765], ["In", "1b", 0, 0, 0.5]], "relaxed_in": "r²SCAN", "starting_structure": "a calculated one from the Alexandria database"}, "ground_state": {"method": "r²SCAN", "program": "our DFT code", "energy_above_hull_meV_per_atom": 35, "magnetic_order": "none"}, "notes_on_the_results": {"notes": ["Within 1.5 eV of the Fermi level the density of states, per eV and atom and averaged over about 0.1 eV, is highest (0.60) at the lower end of that range. Within 1.5 eV of the Fermi level it is lowest (0.22) at the upper end of that range.", "The rest of the states lies in shells that aren't named, such as most elements' outer s, or in no orbital, as between the atoms. At the Fermi level it is so large that the named shells are a poor description. Most metals' empty p shells aren't projected on, so their neighbours' counts and shares take in part of that weight."]}, "run_times": {"this_property": ["Our DFT code, r²SCAN single point with density of states (10 atoms, 363 k-points, 2,205-point k-mesh for the density of states): 22 s on 16 vCPUs (AMD EPYC)."]}}